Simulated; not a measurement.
{"formula": "ScV2Pt9", "space_group": "P4/mmm", "property": "orbital make-up of the electronic states", "method": {"name": "r²SCAN, with Löwdin's projections of the states", "program": "our DFT code", "known_error": "In our tests on 61 crystals, our DFT code and VASP agreed within 0.05 eV on a centre and 1 point on a share nine times in ten, but another choice of orbitals often changes a share by 10 to 60% of itself, and typically moves a centre by 0.1 eV, or by 0.3 for an early metal's d and 0.7 for a metal's p."}, "notes": ["Our DFT code projects the states on free atoms' orbitals, made orthogonal by Löwdin's method, and our own script averages over energy, so counts and shares are approximate.", "A shell's centre is the mean energy of the middle 80% of its filled states, over all its element's atoms, and its marks are the means around their 10% and 90% points. Its count includes its share of the bonds, so a formally empty shell has one too.", "Energies are from the Fermi level, and states are counted down to −12 eV, or −17 for Sc 3d and V 3d. A shell may have gaps between its marks, so its centre is a mean and needn't be a level. Weight in a distant band can pull a mark far out, and the centre too.", "Densities of states are of both spins, and are converged to about 5%, except beside narrow peaks and in dips. Those at the Fermi level are averaged over about 0.1 eV, so beside a steep edge they take in its tail.", "The rest of the states lies in shells that aren't named, such as most elements' outer s, or in no orbital, as between the atoms. Most metals' empty p shells aren't projected on, so their neighbours' counts and shares take in part of that weight.", "The d shell of Sc is wide enough to take in part of the neighbours' states, so its weight in the filled states and at the Fermi level can be too high.", "These states are calculated without spin–orbit coupling, which would split Pt 5d.", "The remaining notes are on the crystal's structure and ground state.", "r²SCAN can give a metal moments that are too large, or that the real one lacks, and can choose the wrong order."], "caution": "The crystal's structure or ground state is in some doubt; see the notes after the results.", "structure": {"cell": {"a": 3.922, "c": 11.795}, "sites": [["Sc", "1a", 0, 0, 0], ["V", "2g", 0, 0, 0.335], ["Pt", "1c", 0.5, 0.5, 0], ["Pt", "2e", 0, 0.5, 0.5], ["Pt", "2h", 0.5, 0.5, 0.3362], ["Pt", "4i", 0, 0.5, 0.173]], "relaxed_in": "r²SCAN", "starting_structure": "a calculated one from the Alexandria database"}, "values": {"filled_shells": {"Sc 3d": {"electrons_per_atom": 1.8, "centre_eV": -3.32, "lower_mark_eV": -6.1, "upper_mark_eV": -0.9}, "V 3d": {"electrons_per_atom": 3.7, "centre_eV": -2.2, "lower_mark_eV": -5.7, "upper_mark_eV": -0.2}, "Pt 5d": {"electrons_per_atom": 8.9, "centre_eV": -3.73, "lower_mark_eV": -6.1, "upper_mark_eV": -1.3}}, "states_at_the_fermi_level_per_eV_per_atom": 0.87, "mean_states_per_eV_per_atom_in_ranges_from_the_fermi_level": {"−1.5 to 0 eV": 0.82, "−0.3 to 0 eV": 0.9, "0 to 0.3 eV": 0.66, "0 to 1.5 eV": 0.68}, "shares_at_the_fermi_level_percent": {"Pt 5d": 62, "V 3d": 33, "Sc 3d": 1, "the rest": 4}, "states_at_the_fermi_level_per_eV_per_atom_of_its_element": {"Sc 3d": 0.12, "V 3d": 1.74, "Pt 5d": 0.72}}, "ground_state": {"method": "r²SCAN", "program": "our DFT code", "energy_above_hull_meV_per_atom": 5, "magnetic_order": "ferromagnetic", "kind_of_order_is_decided_in_this_method": false}, "notes_on_the_results": {"notes": ["Within 1.5 eV of the Fermi level the density of states, per eV and atom and averaged over about 0.1 eV, is highest (1.01) at +1.25 eV. Within 1.5 eV of the Fermi level it is lowest (0.42) at +0.65 eV.", "The remaining notes are on the crystal's structure and ground state.", "The magnetic order is undecided, since the lowest states are too close to rank with confidence."]}, "run_times": {"this_property": ["Our DFT code, r²SCAN single point with density of states (12 atoms, 243 k-points, 1,734-point k-mesh for the density of states, spin-polarised): 2.8 min on 16 vCPUs (AMD EPYC)."]}}